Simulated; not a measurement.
{"formula": "Ca2InSn", "space_group": "Fm-3m", "property": "plasma frequency and Fermi velocity", "method": {"name": "r²SCAN", "program": "The DFT code and BoltzTraP2 26.3.1", "known_error": "In our tests on 28 metals, its plasma frequencies missed the measured ones by 13% in the median and were mostly too high, most of all in the magnets Fe and FeSn, at 1.7 and 2.6 times the measured."}, "notes": ["BoltzTraP2 interpolated the bands from 72 irreducible k-points. The sums over the Fermi surface are at 300 K, without spin–orbit coupling. The plasma frequency is Drude's, unscreened. All electrons are taken to have one mean free path λ, which isn't calculated. Correlations that make electrons heavier are left out."], "values": {"plasma_frequency_eV": 5.96, "rms_fermi_velocity_1e5_m_per_s": 8.72, "resistivity_times_mean_free_path_1e-16_ohm_m2": 12.4}, "structure": {"cell": {"a": 7.684}, "sites": [["Ca", "8c", 0.25, 0.25, 0.25], ["In", "4a", 0, 0, 0], ["Sn", "4b", 0.5, 0.5, 0.5]], "relaxed_in": "r²SCAN", "starting_structure": "a calculated one from the Alexandria database"}, "ground_state": {"method": "r²SCAN", "program": "dft", "energy_above_hull_meV_per_atom": 80, "magnetic_order": "none"}, "notes_on_the_results": {"notes": ["On their own k-mesh, these sums have 0.51 states per eV and atom at the Fermi level.", "The remaining notes are on the crystal's structure and ground state.", "Another structure of this formula, one from Alexandria in space group P2_1/m, lies 62 meV per atom below the crystal."]}, "run_times": {"this_property": ["r²SCAN single point with band energies, 3 runs (4 atoms, 7×7×7 k-mesh): from 3 s (bands at 35 k-points) to 19 s (bands at 72 k-points) on 4 vCPUs, summing to 28 s.", "BoltzTraP2, band interpolation and Boltzmann transport, 2 runs (4 atoms, 4 bands): 7 s (72 irreducible k-points) and 9 s (35 irreducible k-points) on 4 vCPUs (AMD EPYC).", "Together these used 2.9 vCPU-minutes."]}}